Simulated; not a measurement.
{"formula": "NbNi9Cu2", "space_group": "P4/mmm", "property": "magnetic ground state among collinear orders", "method": {"name": "r²SCAN", "program": "dft", "known_error": "On metals of V to Ni other than oxides and halides in our tests, it told rightly whether a magnet has a net moment or is an antiferromagnet in 82 of 96, made strong magnets' net moments 14% too large on average, and gave moments to 13 of 22 that have no magnetic order. Its competing phases and elements may have used any of our builds. Put on one zero, their energies agreed within 0.13 meV per atom in nine of ten, but about one magnetic run in fifty ended in another state."}, "notes": ["The moments are spins alone, and a site's is that within a sphere whose radius is about 0.4 of its atom's shortest bond.", "A label such as Ni2 counts that element's sites, in the structure's order.", "Moments that are too large can reverse the polarisation's sign, as they do in iron.", "In our tests r²SCAN made most magnetic metals' net moments too large, a few by over half. A weak moment can be several times too large, and even a large one may not be real."], "caution": "Some of these results are doubtful; see the notes after them.", "values": {"magnetic_order": "ferromagnetic", "kind_of_order_is_decided_in_this_method": false, "net_moment_μB_per_formula_unit": 3.32, "magnetisation_T": 0.29, "site_moments_μB": {"Nb": -0.06, "Ni2": 0.7, "Ni3": 0.63, "Ni4": 0.24, "Cu": 0.05}, "spin_polarisation_at_fermi_level_percent": -54, "list_of_orders": [{"order": "parallel spins", "energy_meV_per_magnetic_atom": 0}, {"order": "spins opposed in none of the Ni2–Ni3 pairs at 2.47 Å, none of the Ni3–Ni3 pairs at 3.43 Å and all of the Ni4–Ni4 pairs at 3.65 Å", "energy_meV_per_magnetic_atom": 0.7}, {"order": "spins opposed in all of the Ni3–Ni3 pairs at 3.43 Å and all of the Ni4–Ni4 pairs at 3.65 Å (0.3 to 0.7 μB on only 3/4 of the Ni)", "energy_meV_per_magnetic_atom": 59}]}, "structure": {"cell": {"a": 3.569, "c": 10.515}, "sites": [["Nb", "1a", 0, 0, 0], ["Ni", "1c", 0.5, 0.5, 0], ["Ni", "2e", 0, 0.5, 0.5], ["Ni", "2h", 0.5, 0.5, 0.3371], ["Ni", "4i", 0, 0.5, 0.1738], ["Cu", "2g", 0, 0, 0.3391]], "relaxed_in": "r²SCAN", "starting_structure": "a calculated one from the Alexandria database"}, "ground_state": {"method": "r²SCAN", "program": "dft", "energy_above_hull_meV_per_atom": 40}, "notes_on_the_results": {"notes": ["By their coarse meshes of k-points, the list's energies can be several meV off.", "The polarisation is averaged over about 0.1 eV, and is negative since it favours the minority spin.", "The magnetic order is undecided, since the lowest states are too close to rank with confidence. One of them has opposed spins and no net moment, and the values are for another.", "This is the lowest state found from 15 collinear starts. The list's distances and energies, per magnetic atom, are from rougher runs with fewer k-points, on the structure relaxed from parallel spins. With the two compared states relaxed and with the full k-points, the best other state lies 1.2 meV per magnetic atom higher. The list leaves out further states, from +60 up. The atoms that count as magnetic here are 4/9 of the Ni."]}}